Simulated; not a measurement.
{"film": "Mo5Si3", "face": "Mo₅Si₃(110)", "precursor": "MoF6", "co_reactants": ["SiH3N(CH3)2"], "about": "A calculated cycle of thermal atomic layer deposition (ALD), in growth on one face of the film itself, so it says nothing of nucleation on another material. Its values are calculated, and use a measurement only where they say so. The precursor and the process may never have been tried, and volatility wasn't calculated. * marks an adsorbed species, (g) a gas and (s) a solid. Formulas show which atoms are joined, and no multiple bonds.", "caveat": "In rev-vdW-DF2's tests of this slab with Cl, CO and an adatom, a finer k-mesh than the energies' moved an energy of adsorption by up to 0.01 eV (0.7%), a wider cell (where the site was the same) by 0.010 eV (0.5%), and more held layers by 0.11 eV (5.8%), where the percentages are of those energies' mean size.", "series": ["Thermal ALD on Mo₅Si₃(110) with SiH3N(CH3)2, in which the metal's precursor changes", "Thermal ALD on Mo₅Si₃(110) from MoF6, in which the co-reactant changes", "Thermal ALD from MoF6 and SiH3N(CH3)2, in which the film or its face changes"], "conditions": "MoF6 at 10 Pa for 2 s, then SiH3N(CH3)2 at 100 Pa for 10 s, each followed by 5 s in vacuum.", "method": {"slab": "The slab was cut from the crystal at rev-vdW-DF2's lattice (a = 9.661, c = 4.905 Å), and is 6.8 Å thick, with its lowest 39% of atoms held and Si outermost. In rev-vdW-DF2 it had the lowest surface energy of 18 endings of 3 low-index faces that aren't polar, each in its smallest cell, at chemical potentials midway between those of the film's equilibria with its two neighbouring solids.", "dft": "Plane-wave PAW DFT in our DFT code. Each adsorbed fragment and each step was calculated alone on a slab about 11 to 14 Å wide. Learned potentials proposed poses and paths, and rev-vdW-DF2 gave the structures and the adsorbates' harmonic vibrations. r²SCAN+rVV10, optB88-vdW and RPBE are single points on those. optB88-vdW is close kin to rev-vdW-DF2, so their agreement shows little. RPBE has no dispersion, and can leave a molecule unbound on those structures, which acts as a false barrier to its landing, so its kinetics means little for bulky precursors.", "network": "The steps were listed by rule: the loss of each ligand, the scissions of small fragments, chosen transfers of H and of ligands, and the ways to volatile products. A step outside that list may be faster. A metal complex or silane that any of our cycles doses is taken only in the pose in which it lands, even where a step makes it on the face. Some have a form that is lower by 0.2 to about 2 eV, so such a step can be far too slow. A larger ligand breaks down only by the one or two routes that a rough search with the learned potential PET-MAD found easiest, and takes H in one order. That choice matters: for one Ru precursor, adding other cycles' carbon fragments cut the growth 7 to 600 times, and the precursor's own deposition thousands of times.", "rates": "Harmonic transition-state theory, on the adsorbates' own modes less a saddle's lowest, with those under 50 cm⁻¹ raised to that, and ideal gases with their full entropy. There's no tunnelling, and equivalent paths count once. Diffusion and a molecule's landing in its adsorbed state are assumed to have no barrier. An atom joins or leaves a solid, with no barrier, as a bare adatom. On a flat face a lone one usually lies well above the solid, so the last ligand may leave more easily at a real step or island. A metal atom can also do so with one of the face's O, as at a kink, and in a further run with one halogen. Either can give etching, which may or may not be real. Where DFT's layers of a compound film's own elements, or of Al or Zn, gather into islands, atoms also pass straight between those and the solids, which can speed etching as well as growth, though a step's values are a lone adatom's. Other atoms first have to leave theirs.", "simulation": "Our own mean-field rate equations, with 15 sites a nm² and nothing fitted to measurements, ran from the clean face for up to 100 cycles. Residues can go on building up for thousands, so even a growth that isn't marked as still changing may later fall, or stop. By-products never return, one with a metal, Si or B but no C or H leaves no faster than its vapour pressure in that functional allows (where it isn't also a reactant, and the calculated solids and 100 Pa of O2 can make it up; RPBE's is often many powers of ten above the others', and can give false etching), and the face keeps its structure. In a cycle, residues stay on top and block the face, and a solid that their chemical potentials favour is only noted. The precursor was also run by itself, on the steps that all its cycles on this face share, and once more with its metal's carbides, nitrides, oxides and phosphides free to grow and one atomic layer of the film within reach. Any carbon of its own can also become graphite, with no barrier, in a third such run, and in no other. In those three its own O, and its N except on a nitride, are crowded as its other fragments are. No other solid has a surface of its own, so the model can miss the growth of an oxide that ends a real window. The cycles ended sooner only where they repeated exactly, or were very slow to integrate. Any others are marked as still changing if their deposit varied by over 5% plus 0.005 atoms a nm² in the last 30, unless they swing. A swing's mean can depend on the time steps. The metal and each calculated compound of the film's two elements can grow, with no barrier to nucleation or to mixing, though a bare metal atom reaches a compound only through its pure solid, and one atomic layer of the earlier film can react in each cycle, or in the whole of a reactant's run by itself. Many windows rest on that depth. Si or B that nothing takes up stays adsorbed, so its dose limits itself by assumption. Bare foreign adatoms that are under 1e-20 a site name no solid, unless the face also holds islands of them, or bare carbon chains.", "crowding": "A fragment's binding weakens as in DFT's layers of it, or of one with the same two or more atoms other than H, and steeply beyond the densest, which a small cell can make too sharp for a large ligand. Any other, and NH3, is raised by the layer's spreading pressure times its van der Waals footprint, and if it's volatile by at most its binding. Any attraction in DFT's layers is left out, unless single atoms gather into islands. A gas with a calculated vapour pressure counts as volatile above 1e-4 Pa, a sharp switch that can itself start or stop the growth. Only this cycle's own layers lend their curves, so another cycle on this face may crowd the same fragment differently. A molecule that may lie on top of the layer takes almost no room, so one that evaporates slowly can pile up past a layer. A metal complex's saddle is raised as its reactants are, and any other by the mean of its two sides. There are no hydrogen bonds between unlike species, so NH3 and H2O are hindered too much. In 5678 of our rev-vdW-DF2 calculations of a fragment or a saddle in a layer of another, made after this rule was chosen, the mean rise was 0.52 eV, and 0.80 eV by this rule, whose mean error was 0.50 eV (77% of the rises' mean size). 40% of those layers were of O, CO, Cl or F, and 75% on pure metals. A full layer can jam, since a step's products need their whole size in it, which can give a false lack of growth. Growth can be very sensitive to those sizes: making one residue 7% smaller cut one cycle's a hundredfold, and giving fragments that differ only in H their own sizes, in place of one, moved some onsets by over 200 K, in several functionals alike. The model also assumes that H crowds only H, that bare metal atoms crowd only each other, that a co-reactant's own O, N, halogen, Si, B, Al or Zn species crowd only each other (but for O beside a halide or oxide precursor), and that all the rest crowd each other. In DFT's layers those groups do crowd each other. The assumption stands in for a real layer's defects and for reactions on top of it, so the groups' amounts can add up to more than a real face holds. One further run has a single group. Where a layer was calculated in two cells, and its lone fragment binds more strongly in the wider one than in the narrower, that gain is left out, as is any smaller repulsion."}, "checks_against_measurements": ["This model missed our pass mark against published processes (70% of each outcome right, and temperatures within 50 K, better than guessing their median and 75% in order). So did an earlier version, whose cases guided its changes. It ran at its own doses, on flat faces, and is fitted to no case, but wasn't built blind to any. Growth counted, self-limited or not, at any temperature that the paper tried, unless one foreign solid stayed favoured. The figures are rev-vdW-DF2's. Its new cases are too few for a pass. Of 6 processes that grew the metal, it grew it in 3, but all of those are just old cases with one more dose. In 6 that grew an oxide or a nitride, it grew no metal, but nothing else either. For 7 precursors, its temperatures of decomposition were a mean 219 K from the published ones (42% of the absolute temperature; +162 K with its sign), or 120 K (23%; +40 K) if their carbon can become graphite, against 85 K for guessing their median. Many of the published ones are only upper bounds, and one is disputed. On the old cases, which are no test of the changes, it grew the metal in 19 of the 24 that did (RPBE in 4, and rev-vdW-DF2 in 2 if every adsorbate crowds every other), and wrongly in 3 of the 11 that didn't. It was off by 78 K (16%; +58 K) in 18 lowest reported temperatures of growth, against 47 K for guessing, and by 267 K (50%; +255 K) in 8 of decomposition, or 126 K (24%; +37 K) with graphite, against 86 K. Temperatures outside 50 to 650 °C count as those ends, and without graphite 9 of the 15 precursors didn't decompose below 650 °C. Most of the processes that grew the metal burn the ligands of Ru, Rh or Ir, and none confirms the model's growth from a chloride, or of a silicide or an aluminide.", "The model also missed our pass mark on published processes for Co, Cu, Ni, Pt, W and four nitrides, with no silicide or aluminide among them. They were listed beforehand, but the model was then changed after runs on closely related cycles, and a few weren't calculated. In rev-vdW-DF2 it grew the metal in 13 of 15 that did (7 if every adsorbate crowds every other, and 4 in RPBE), though two of those were only a Cu precursor's own decomposition. The count stayed at 13 until more of nitrogen's steps were added, which made it 14, but that came after these results had been seen, so the gain is no test. It grew the metal in just 2 of 12 more that had been set aside as poorer tests. It grew a conducting nitride in 2 of 10 that did, and only from 450 °C. Of 28 that gave an oxide, another nitride or nothing, it wrongly grew the conductor in 11 (4 with that crowding), and nothing in 14. With O₂ or O₃ as the only co-reactant, all 12 processes of Co, Cu, Ni and W really gave oxides, but it gave the metal in 7. It was off by a mean 122 K (23% of the absolute temperature; +89 K with its sign) in 11 lowest reported temperatures of growth, most of all on the nitrides, against 79 K for guessing their median. In 11 temperatures of decomposition, many only bounds and none on Cu or Ni, it was off by 264 K (51%; +264 K), or 135 K (26%; +84 K) with graphite, against 66 K. Those figures count as 650 °C the 2 that didn't grow below that, and the 7 that didn't decompose (1 with graphite).", "Against the tabulated enthalpies of 26 whole reactions of 12 precursors (halides, carbonyls and RuO₄), for each molecule of precursor, the mean absolute error was 1.57 eV (47% of the mean size) in rev-vdW-DF2, 1.59 (47%) in r²SCAN+rVV10, 1.94 (57%) in optB88-vdW and 1.76 (52%) in RPBE. Every one was too far uphill in every method, so the methods' spread doesn't show this error. VASP repeated three of them in all but RPBE, and was a further 0.05 to 0.36 eV uphill (2% to 13% of the error). In rev-vdW-DF2, 93 differences between them of over 0.3 eV (5.1 on average) were 15% off, and 95% had the right sign. So rev-vdW-DF2 missed our pass mark (0.5 eV and 15%). For 3 that burn two precursors' ligands, the mean absolute error was 5.53 eV (8.9% of the mean size) in rev-vdW-DF2, 4.46 (7.1%) in r²SCAN+rVV10, 5.67 (9.1%) in optB88-vdW and 4.88 (7.8%) in RPBE. So rev-vdW-DF2 missed our pass mark (the same).", "Against 15 barriers of small molecules on Ru, Rh, Ir and NiAl, derived from measurements (three are those of functionals that match molecular beams, one of them RPBE), the mean absolute error was 0.41 eV (46% of the mean size) in rev-vdW-DF2, 0.50 (55%) in r²SCAN+rVV10, 0.35 (39%) in optB88-vdW and 0.16 (18%) in RPBE. On average rev-vdW-DF2 put the 7 from the gas 0.56 eV (77%) too low, the 5 splittings on the surface 0.29 eV (31%) too low and the 3 recombinations 0.28 eV (22%) too high. In rev-vdW-DF2, 29 differences between them of over 0.2 eV (0.87 on average) were 58% off, and 86% had the right sign. So rev-vdW-DF2 missed our pass mark (0.2 eV and 25%, with differences under 50% off and 85% right in sign). RPBE met it. Trends between faces are barely tested. No measured case had a halogen, a precursor or a large ligand, or was on Mo or a silicide.", "Against 9 binding energies of H, O and small molecules on Ru, Rh and Ir, derived from measurements, the mean absolute error was 0.33 eV (29% of the mean size) in rev-vdW-DF2, 0.49 (43%) in r²SCAN+rVV10, 0.33 (29%) in optB88-vdW and 0.29 (25%) in RPBE. In rev-vdW-DF2, all of them were too strong. RPBE's error is mostly that of NH₃ and two alkanes, which it binds too weakly or not at all. In rev-vdW-DF2, 7 differences between them of over 0.2 eV (0.61 on average) were 25% off, and 100% had the right sign. So rev-vdW-DF2 missed our pass mark (0.2 eV and 25%, with differences under 50% off and 85% right in sign). Trends between faces are barely tested. No measured case had a halogen, a precursor or a large ligand, or was on Mo or a compound."], "this_network": {"fragments": 73, "steps": {"with a saddle": 111, "with no saddle on their lowest proposed path": 2, "with an estimated top": 2, "dropped, since a fragment of theirs falls apart by itself": 1}, "layers": 17}, "how_steps_are_given": "Each functional's list is the reaction energy and the barrier (electronic, in eV), and log10 of the rate constant per second at 200, 300 and 400 °C. All are for the bare face, and count from reactants that lie apart, so crowding changes them. A rate is the constant times each reactant's coverage, and a landing's is for one site at its dose's pressure. The bonds and the prefactor are rev-vdW-DF2's, and the prefactor goes with the electronic barrier at 300 °C. The lists of fastest steps rank only scissions, chosen transfers and desorption, and not additions or most other reverse steps, which may be faster.", "cycle": {"simulation": "rev-vdW-DF2's at 350 °C", "outcome": "self-limited growth, off the film's composition, with solid C favoured; a dose converts or removes nearly all of the main solid within reach, so the amounts may depend on that assumed depth", "its last cycle's balance for each Mo atom, to two figures, without traces but with side reactions, which an endless supply of gas can make huge": "4.3 MoF6(g) + 4.9 SiH3N(CH3)2(g) → MoSi2(s) + 3.2 MoF5(g) + 0.11 MoF4(g) + 1.8 SiF4(g) + 3.8 CH3NCH2(g) + 0.1 SiH2F2(g) + SiF2(g) + 0.52 C2H2(g) + 1.1 HCN(g) + 11 H2(g)", "route": "One closed route along that cycle's net flows, for one unit of MoSi2. Others run beside it, so its net reaction needn't be the balance.", "net": {"reaction": "MoF6(g) + 7/2 SiH3N(CH3)2(g) → MoSi2(s) + 3/2 SiF4(g) + 7/2 CH3NCH2(g) + 7 H2(g)", "electronic energy, and free energy at 200, 300 and 400 °C with each gas at 1 bar, in eV": {"rev-vdW-DF2": [-2.9, -7.93, -8.81, -9.7], "r²SCAN+rVV10": [-2.88, -7.9, -8.78, -9.67], "optB88-vdW": [-2.39, -7.42, -8.29, -9.19], "RPBE": [-3.05, -8.08, -8.95, -9.85]}, "agreement": "The functionals agree on the sign at 300 °C, where they differ by up to 0.66 eV, or 8% of its mean size.", "by_other_methods": {"about": "Enthalpy at 298 K, partly from measurement. The gases and the solid's free atoms are in each method, in Gaussians, with rev-vdW-DF2's vibrations. The atoms condense by their elements' measured enthalpies of sublimation (CRC Handbook, 2000), and a compound forms from its elements in rev-vdW-DF2. It has no spin–orbit coupling, whose lowering of a heavy atom would put deposition further downhill. No rate or simulation uses it. Against the tabulated enthalpies of 12 reductions of gaseous halides and oxides by H₂, the mean absolute error was 0.46 eV (20% of the mean size) in ωB97M-V, 0.55 (23%) in ωB97M(2) and 0.35 (15%) in CCSD(T). So ωB97M-V missed our pass mark (0.5 eV and 15%). On the 26 reactions by which the slabs' methods were checked, the mean absolute error was 0.72 eV (21% of the mean size) in ωB97M-V, 0.85 (25%) in ωB97M(2) and 0.32 (9.4%) in CCSD(T). On the 3 that burn ligands, the mean absolute error was 1.68 eV (2.7% of the mean size) in ωB97M-V, 1.68 (2.7%) in ωB97M(2) and 0.32 (2.1%) in CCSD(T) (on the 1 that gave a value). No scored case had Rh or Ir.", "enthalpy_at_25_°C_eV": {"CCSD(T)": -6.5, "ωB97M-V": -5.4, "ωB97M(2)": -5.05}}}, "doses": [{"dose": "MoF6", "sum": "MoF6(g) + 3/2 Si* → Mo(s) + 3/2 SiF4(g)", "steps": [{"step": "MoF6(g) → MoF6*", "rev-vdW-DF2": [-1.53, 0.0, 3.7, 3.7, 3.7], "r²SCAN+rVV10": [-2.25, 0.0, 3.7, 3.7, 3.7], "optB88-vdW": [-1.74, 0.0, 3.7, 3.7, 3.7], "RPBE": [-0.79, 0.0, 3.7, 3.7, 3.7]}, {"step": "MoF6* → MoF5* + F*", "note": "In DFT further bonds parted beyond its top.", "rev-vdW-DF2": [-1.41, 0.47, 7.6, 8.5, 9.1], "r²SCAN+rVV10": [-1.17, 0.57, 6.5, 7.6, 8.3], "optB88-vdW": [-1.34, 0.46, 7.8, 8.6, 9.2], "RPBE": [-0.85, 0.59, 6.3, 7.4, 8.2], "bonds_at_the_saddle": "Mo–F 3.65 Å", "log10_prefactor": 12.6}, {"step": "MoF5* → MoF4* + F*", "rev-vdW-DF2": [-0.16, 0.04, 12.3, 12.4, 12.4], "r²SCAN+rVV10": [-0.06, 0.06, 12.1, 12.2, 12.3], "optB88-vdW": [-0.16, 0.04, 12.3, 12.4, 12.4], "RPBE": [-0.35, 0.0, 12.8, 12.8, 12.8], "bonds_at_the_saddle": "Mo–F 2.65 Å", "log10_prefactor": 12.7}, {"step": "MoF4* → MoF3* + F*", "note": "In DFT further bonds parted beyond its top.", "rev-vdW-DF2": [-0.81, 0.2, 10.4, 10.7, 11.0], "r²SCAN+rVV10": [-0.93, 0.06, 11.9, 12.0, 12.0], "optB88-vdW": [-0.73, 0.26, 9.8, 10.2, 10.6], "RPBE": [-0.84, 0.2, 10.4, 10.7, 11.0], "bonds_at_the_saddle": "Mo–F 2.32 Å", "log10_prefactor": 12.5}, {"step": "MoF3* → MoF2* + F*", "rev-vdW-DF2": [-0.34, 0.21, 10.9, 11.3, 11.6], "r²SCAN+rVV10": [-0.32, 0.19, 11.1, 11.4, 11.7], "optB88-vdW": [-0.32, 0.19, 11.1, 11.4, 11.7], "RPBE": [-0.53, 0.17, 11.3, 11.6, 11.8], "bonds_at_the_saddle": "Mo–F 2.38 Å", "log10_prefactor": 13.1}, {"step": "MoF2* → MoF* + F*", "note": "Its lowest proposed path had no saddle. Any further barrier is the height of a pose on that path over the lowest one.", "rev-vdW-DF2": [-0.46, 0.04, 12.3, 12.4, 12.4], "r²SCAN+rVV10": [-0.46, 0.03, 12.3, 12.4, 12.4], "optB88-vdW": [-0.43, 0.05, 12.2, 12.3, 12.3], "RPBE": [-0.61, 0.03, 12.4, 12.4, 12.5], "log10_prefactor": 12.7}, {"step": "MoF* → Mo* + F*", "rev-vdW-DF2": [0.84, 1.42, -2.7, -0.1, 1.8], "r²SCAN+rVV10": [0.84, 1.46, -3.2, -0.4, 1.5], "optB88-vdW": [0.85, 1.41, -2.6, 0.0, 1.8], "RPBE": [0.9, 1.64, -5.0, -2.0, 0.1], "bonds_at_the_saddle": "Mo–F 4.12 Å", "log10_prefactor": 12.4}, {"step": "Si* + F* → SiF*", "times": "3/2", "rev-vdW-DF2": [-0.5, 0.59, 6.4, 7.5, 8.2], "r²SCAN+rVV10": [-0.5, 0.8, 4.2, 5.7, 6.7], "optB88-vdW": [-0.55, 0.52, 7.2, 8.1, 8.8], "RPBE": [-0.45, 0.83, 3.8, 5.4, 6.5], "bonds_at_the_saddle": "F–Si 2.04 Å", "log10_prefactor": 12.7}, {"step": "SiF* + F* → SiF2*", "times": "3/2", "rev-vdW-DF2": [-0.5, 0.43, 7.5, 8.3, 8.9], "r²SCAN+rVV10": [-0.52, 0.51, 6.7, 7.7, 8.3], "optB88-vdW": [-0.54, 0.41, 7.7, 8.5, 9.0], "RPBE": [-0.5, 0.54, 6.4, 7.4, 8.1], "bonds_at_the_saddle": "Si–F 2.67 Å", "log10_prefactor": 12.1}, {"step": "SiF2* + F* → SiF3*", "times": "3/2", "rev-vdW-DF2": [-0.21, 0.36, 8.6, 9.3, 9.8], "r²SCAN+rVV10": [-0.3, 0.35, 8.7, 9.4, 9.8], "optB88-vdW": [-0.24, 0.38, 8.5, 9.2, 9.6], "RPBE": [-0.12, 0.39, 8.3, 9.0, 9.5], "bonds_at_the_saddle": "F–Si 2.16 Å", "log10_prefactor": 12.5}, {"step": "SiF3* + F* → SiF4*", "times": "3/2", "rev-vdW-DF2": [0.46, 1.28, -1.2, 1.2, 2.9], "r²SCAN+rVV10": [0.44, 1.29, -1.2, 1.2, 2.9], "optB88-vdW": [0.44, 1.28, -1.1, 1.3, 3.0], "RPBE": [0.09, 1.17, 0.1, 2.3, 3.8], "bonds_at_the_saddle": "Si–F 1.73 Å", "log10_prefactor": 12.5}, {"step": "SiF4* → SiF4(g)", "times": "3/2", "rev-vdW-DF2": [0.22, 0.22, 12.9, 13.1, 13.1], "r²SCAN+rVV10": [0.28, 0.28, 12.4, 12.7, 12.9], "optB88-vdW": [0.3, 0.3, 12.1, 12.4, 12.7], "RPBE": [-0.09, 0.0, 13.0, 13.1, 13.1], "log10_prefactor": 15.0}, {"step": "Mo* → Mo(s)", "reaction_energy_eV": {"rev-vdW-DF2": -1.62, "r²SCAN+rVV10": -1.6, "optB88-vdW": -1.6, "RPBE": -1.41}}]}, {"dose": "SiH3N(CH3)2", "sum": "Mo(s) + 7/2 SiH3N(CH3)2(g) → MoSi2(s) + 7/2 CH3NCH2(g) + 7 H2(g) + 3/2 Si*", "steps": [{"step": "SiH3N(CH3)2(g) → SiH3N(CH3)2*", "times": "7/2", "rev-vdW-DF2": [-1.5, 0.0, 5.0, 4.9, 4.9], "r²SCAN+rVV10": [-1.64, 0.0, 5.0, 4.9, 4.9], "optB88-vdW": [-1.41, 0.0, 5.0, 4.9, 4.9], "RPBE": [-0.54, 0.0, 5.0, 4.9, 4.4]}, {"step": "SiH3N(CH3)2* → SiH2N(CH3)2* + H*", "times": "7/2", "note": "Its lowest proposed path had no saddle. Any further barrier is the height of a pose on that path over the lowest one.", "rev-vdW-DF2": [-0.7, 0.0, 13.0, 13.1, 13.1], "r²SCAN+rVV10": [-0.7, 0.0, 13.0, 13.0, 13.1], "optB88-vdW": [-0.73, 0.0, 13.0, 13.1, 13.1], "RPBE": [-0.73, 0.0, 13.0, 13.1, 13.1], "log10_prefactor": 13.1}, {"step": "SiH2N(CH3)2* → SiHN(CH3)2* + H*", "times": "7/2", "rev-vdW-DF2": [-0.18, 0.71, 6.0, 7.3, 8.2], "r²SCAN+rVV10": [-0.24, 0.68, 6.4, 7.5, 8.4], "optB88-vdW": [-0.11, 0.74, 5.7, 7.0, 7.9], "RPBE": [-0.15, 0.7, 6.2, 7.4, 8.3], "bonds_at_the_saddle": "Si–H 1.87 Å", "log10_prefactor": 13.5}, {"step": "SiHN(CH3)2* → SiN(CH3)2* + H*", "times": "7/2", "rev-vdW-DF2": [-0.37, 0.49, 8.3, 9.2, 9.8], "r²SCAN+rVV10": [-0.38, 0.51, 8.0, 8.9, 9.6], "optB88-vdW": [-0.38, 0.47, 8.5, 9.3, 9.9], "RPBE": [-0.4, 0.48, 8.4, 9.2, 9.8], "bonds_at_the_saddle": "Si–H 2.96 Å", "log10_prefactor": 13.4}, {"step": "SiN(CH3)2* → N(CH3)2* + Si*", "times": "7/2", "rev-vdW-DF2": [0.06, 1.08, 0.4, 2.3, 3.7], "r²SCAN+rVV10": [0.1, 1.19, -0.8, 1.4, 2.9], "optB88-vdW": [0.12, 1.08, 0.4, 2.3, 3.7], "RPBE": [0.41, 1.5, -4.1, -1.3, 0.6], "bonds_at_the_saddle": "N–Si 2.24 Å", "log10_prefactor": 11.9}, {"step": "N(CH3)2* → CH3NCH2* + H*", "times": "7/2", "rev-vdW-DF2": [-0.28, 1.46, -1.0, 1.5, 3.2], "r²SCAN+rVV10": [-0.34, 1.46, -1.1, 1.4, 3.2], "optB88-vdW": [-0.23, 1.58, -2.3, 0.4, 2.3], "RPBE": [-0.11, 1.4, -0.4, 2.0, 3.7], "bonds_at_the_saddle": "C–H 1.42 Å", "log10_prefactor": 14.3}, {"step": "CH3NCH2* → CH3NCH2(g)", "times": "7/2", "rev-vdW-DF2": [2.3, 2.3, -5.1, -1.0, 1.9], "r²SCAN+rVV10": [2.45, 2.45, -6.7, -2.4, 0.7], "optB88-vdW": [2.28, 2.28, -4.9, -0.9, 2.0], "RPBE": [1.19, 1.19, 6.8, 8.8, 10.2], "log10_prefactor": 19.2}, {"step": "3 Mo(s) + Si* → Mo3Si(s)", "times": "1/3", "reaction_energy_eV": {"rev-vdW-DF2": -1.43, "r²SCAN+rVV10": -1.61, "optB88-vdW": -1.33, "RPBE": -1.43}}, {"step": "1/5 Mo3Si(s) + Si* → 3/5 MoSi2(s)", "times": "5/3", "reaction_energy_eV": {"rev-vdW-DF2": -0.79, "r²SCAN+rVV10": -0.86, "optB88-vdW": -0.73, "RPBE": -0.77}}, {"step": "2 H* → H2*", "times": "7", "note": "Its top is the highest of several saddles.", "rev-vdW-DF2": [1.01, 1.18, 2.1, 4.3, 6.0], "r²SCAN+rVV10": [1.17, 1.29, 0.9, 3.4, 5.2], "optB88-vdW": [0.96, 1.14, 2.5, 4.7, 6.3], "RPBE": [0.86, 1.11, 2.8, 5.0, 6.5], "bonds_at_the_saddle": "H–H 0.76 Å", "log10_prefactor": 14.8}, {"step": "H2* → H2(g)", "times": "7", "rev-vdW-DF2": [0.06, 0.06, 11.4, 11.4, 11.3], "r²SCAN+rVV10": [0.05, 0.05, 11.5, 11.4, 11.4], "optB88-vdW": [0.07, 0.07, 11.3, 11.2, 11.2], "RPBE": [-0.01, 0.0, 12.2, 12.0, 11.8], "log10_prefactor": 11.9}]}]}, "competing_reactions": {"fastest_steps_of_each_reactant_and_ligand": {"MoF6*": [{"step": "MoF6* + Si* → MoF5* + SiF*", "note": "Its top is the highest of several saddles.", "rev-vdW-DF2": [-1.9, 0.52, 7.8, 8.8, 9.5], "r²SCAN+rVV10": [-1.67, 0.99, 2.8, 4.7, 6.0], "optB88-vdW": [-1.89, 0.41, 9.0, 9.7, 10.3], "RPBE": [-1.3, 0.77, 5.2, 6.6, 7.6], "bonds_at_the_saddle": "Mo–F 1.92 Å, F–Si 2.66 Å", "log10_prefactor": 13.3}, {"step": "MoF6* → MoF5* + F*", "values": "as above"}, {"step": "MoF6* → MoF6(g)", "rev-vdW-DF2": [1.53, 1.53, -0.5, 2.2, 4.1], "r²SCAN+rVV10": [2.25, 2.25, -8.1, -4.1, -1.3], "optB88-vdW": [1.74, 1.74, -2.7, 0.4, 2.5], "RPBE": [0.79, 0.79, 7.4, 8.8, 9.7], "log10_prefactor": 15.7}], "SiH3N(CH3)2*": [{"step": "SiH3N(CH3)2* → SiH2N(CH3)2* + H*", "values": "as above"}, {"step": "SiH3N(CH3)2* → N(CH3)2* + SiH3*", "note": "In DFT further bonds parted beyond its top.", "rev-vdW-DF2": [-0.88, 0.52, 6.0, 7.0, 7.7], "r²SCAN+rVV10": [-0.83, 0.58, 5.3, 6.4, 7.2], "optB88-vdW": [-0.94, 0.49, 6.3, 7.2, 7.9], "RPBE": [-0.58, 0.64, 4.7, 5.9, 6.7], "bonds_at_the_saddle": "N–Si 2.43 Å", "log10_prefactor": 11.5}, {"step": "SiH3N(CH3)2* → SiH3N(CH3)2(g)", "rev-vdW-DF2": [1.5, 1.5, 1.9, 4.6, 6.5], "r²SCAN+rVV10": [1.64, 1.64, 0.4, 3.3, 5.4], "optB88-vdW": [1.41, 1.41, 2.9, 5.4, 7.1], "RPBE": [0.54, 0.54, 12.2, 13.0, 13.1], "log10_prefactor": 17.8}]}, "the_precursor_alone": {"about": "One dose and purge of the precursor on the clean face at 400 °C, in rev-vdW-DF2's simulation.", "gases_given_off_less_taken_up_per_nm2": {"MoF6(g)": -32, "MoF5(g)": 31, "SiF4(g)": 5.6, "MoF4(g)": 1.1}, "left_on_each_nm2": {"F*": 14}, "one_of_its_routes": "MoF6(g) → MoF5(g) + F*", "steps": [{"step": "MoF6(g) → MoF6*", "values": "as above"}, {"step": "MoF6* → MoF5* + F*", "values": "as above"}, {"step": "MoF5* → MoF5(g)", "rev-vdW-DF2": [2.6, 2.6, -7.8, -3.1, 0.1], "r²SCAN+rVV10": [2.86, 2.86, -10.6, -5.4, -1.9], "optB88-vdW": [2.7, 2.7, -8.9, -4.0, -0.7], "RPBE": [1.17, 1.17, 7.4, 9.4, 10.8], "log10_prefactor": 19.7}]}, "by_thermodynamics": {"about": "Each reactant's most favourable overall reaction by itself or with the film, whatever its rate, among the calculated solids and this network's gases, by rev-vdW-DF2's free energy at 300 °C.", "MoF6": {"reaction": "11/8 Mo5Si3(s) + MoF6(g) → 21/8 Mo3Si(s) + 3/2 SiF4(g)", "electronic energy, and free energy at 200, 300 and 400 °C with each gas at 1 bar, in eV": {"rev-vdW-DF2": [-5.05, -5.32, -5.37, -5.43], "r²SCAN+rVV10": [-5.55, -5.81, -5.87, -5.93], "optB88-vdW": [-5.17, -5.44, -5.49, -5.55], "RPBE": [-4.84, -5.1, -5.16, -5.22]}, "agreement": "The functionals agree on the sign at 300 °C, where they differ by up to 0.71 eV, or 13% of its mean size."}, "SiH3N(CH3)2": {"reaction": "0.6071 Mo5Si3(s) + SiH3N(CH3)2(g) → 1.036 MoSi2(s) + 1/4 Si3N4(s) + 2 MoC(s) + 9/2 H2(g)", "electronic energy, and free energy at 200, 300 and 400 °C with each gas at 1 bar, in eV": {"rev-vdW-DF2": [-1.51, -3.78, -4.09, -4.43], "r²SCAN+rVV10": [-1.34, -3.61, -3.93, -4.26], "optB88-vdW": [-1.42, -3.69, -4.01, -4.34], "RPBE": [-0.29, -2.55, -2.87, -3.2]}, "agreement": "The functionals agree on the sign at 300 °C, where they differ by up to 1.22 eV, or 33% of its mean size."}}, "decomposition_in_the_gas": {"method": "Single points in Gaussian bases in our DFT code, on PBE0-D3(BJ) structures, for the single steps that a search with the learned potential OrbMol-v2 found likeliest. Saddles have transition-state theory's rates, and bonds that break without one a ceiling, from rejoining at every collision. The rates are for 10 Pa of the vapour in 100 Pa of N2, and are forward ones alone, so less is lost where the products rejoin. Surfaces, chains and routes of several steps aren't counted, and can be far faster. Against 5 measured rates of silanes' and aluminium alkyls' eliminations at high pressure, the rates were off by a mean factor of 18.1 in ωB97M-V, 19.8 in PBE0-D3(BJ) and 86.0 in r²SCAN-D4. As free-energy barriers, in ωB97M-V, 8 differences between them of over 0.2 eV (0.68 on average) were 29% off, and 100% had the right sign. So ωB97M-V missed our pass mark (tenfold, with differences under 50% off and 85% right in sign). No transition metal's rate was checked, nor the slowing at low pressure. These rates aren't in the simulation.", "MoF6": {"fastest_at_400_°C": "MoF6 → MoF5 + F", "log10 of a ceiling on the calculated channels' forward rate per second at 200, 300 and 400 °C": {"ωB97M-V": [-19.4, -12.8, -8.2], "PBE0-D3(BJ)": [-20.0, -13.2, -8.6], "r²SCAN-D4": [-26.0, -18.2, -12.8], "ωB97M(2)": [-21.4, -14.5, -9.6], "CCSD(T)": [-19.9, -13.2, -8.6]}}, "SiH3N(CH3)2": {"fastest_at_400_°C": "SiH3N(CH3)2 → SiHN(CH3)2 + H2", "log10 of the calculated channels' forward rate per second at 200, 300 and 400 °C": {"ωB97M-V": [-14.8, -9.8, -6.3], "PBE0-D3(BJ)": [-13.4, -8.7, -5.3], "r²SCAN-D4": [-12.9, -8.3, -4.9], "ωB97M(2)": [-15.8, -10.6, -7.0], "CCSD(T)": [-15.0, -10.0, -6.5]}}}}, "simulated_growth": {"about": "Simulated every 25 °C. Growth is the metal's atoms a nm² in the last cycle, and counts from 0.15. It's unlimited, as in chemical vapour deposition, if it's over 30 or if a dose of the precursor by itself still deposits over a quarter as much after 200 to 1,900 s of it, on the shared steps, which lack any traps or routes that this cycle's add. That deposit may then still be changing, by tenfold or more. What one reactant deposits otherwise is named at about that share, and etching is a net loss of the metal. Such rates assume an endless supply of gas. Self-limited growth needn't be saturated, since the cycle may clear the residues that stop a reactant by itself. A window is where growth is self-limited, the metal's share of the deposit is within 9 at.% of the film's, the precursor doesn't go on depositing with its residues, and no foreign solid is named. One is named only if it's favoured at the end of every dose (in unlimited growth, of the precursor's), among the elements and the incomplete set of compounds, nearly all binary, that were calculated. The face also has to hold over one atom a nm² of each of its foreign elements, even if only in whole ligands, so a solid may be favoured within a window too. Of several, the one that gains most for each of its atoms is named, though another may be more stable. Where the cycles swing, and no solid passes that test in all of them, one that passes it in over half of them is named. All four functionals put every checked deposition from a halide, a carbonyl or RuO4 too far uphill, by about half of its enthalpy's mean size, so a lack of growth, or etching, may be false even where they agree.", "doubt": "In rev-vdW-DF2 at 350 to 400 °C a dose converts or removes nearly all of the main solid in the one layer within reach, so with a deeper reach it might go on. Near or below the simulated amounts of F*, DFT's layers rebuild the face or react, so their saturation is unsure, and a real face may go on reacting.", "rev-vdW-DF2": {"outcomes": {"50 to 100 °C": "no growth of Mo5Si3", "125 to 275 °C": "no growth of Mo5Si3, with solid C favoured", "300 to 325 °C": "self-limited growth, off the film's composition, with solid C favoured", "350 to 650 °C": "self-limited growth, off the film's composition, with solid C favoured; a dose converts or removes nearly all of the main solid within reach, so the amounts may depend on that assumed depth"}, "°C": [100, 150, 200, 250, 300, 350, 400], "Mo in a cycle": [0, 0, 0.073, 0.019, 0.24, 10, 11], "Si in a cycle": [0, 0, 0.15, 0.038, 0.48, 20, 21], "Mo from the precursor alone": [0, 0, 0, 0, 0, 0, 0], "still_changing_in_the_last_cycle": "150 and 200 °C", "where_the_layer_swings_from_cycle_to_cycle_so_that_the_last_ones'_mean_is_given": "175 °C", "at_275_°C_where_the_cycles_give_no_growth": {"left_on_each_nm2": {"Si*": 18, "CH2NC*": 8.8}, "most_limiting_step": "CH2NC* → CN* + CH2*, in the dose and purge of SiH3N(CH3)2. Its barrier on the bare face is 1.17 eV. Made ten times faster both ways, it raises the growth a few cycles later from 0.045 to 0.32, the most of 34 tried that pile up no residue. Over the last 20 of 200 more cycles the mean growth is 0.32 with that haste, and 0.045 without."}}, "r²SCAN+rVV10": {"outcomes": {"50 to 125 °C": "no growth of Mo5Si3", "150 to 175 °C": "no growth of Mo5Si3, with solid C favoured", "200 °C": "no growth of Mo5Si3, with solid C favoured; a dose converts or removes nearly all of the main solid within reach, so the amounts may depend on that assumed depth", "225 to 250 °C": "no growth of Mo5Si3, with solid C favoured", "275 to 325 °C": "no growth of Mo5Si3, with solid C favoured; a dose converts or removes nearly all of the main solid within reach, so the amounts may depend on that assumed depth", "350 to 650 °C": "self-limited growth, off the film's composition, with solid C favoured; a dose converts or removes nearly all of the main solid within reach, so the amounts may depend on that assumed depth"}, "°C": [100, 150, 200, 250, 300, 350, 400], "Mo in a cycle": [0, 0, 0, 0, 0.0069, 0.42, 1.2], "Si in a cycle": [0, -0.0055, 0, 0, 0.014, 0.84, 2.3], "Mo from the precursor alone": [0, 0, 0, 0, 0, 0, 0], "where_the_film_loses_almost_only_Si,_which_can't_last": "150 °C", "at_325_°C_where_the_cycles_give_no_growth": {"left_on_each_nm2": {"Si*": 18, "CH2NC*": 7.6, "CH*": 0.49, "CN*": 0.39}, "most_limiting_step": "MoF* → Mo* + F*, in the dose and purge of MoF6. Its barrier on the bare face is 1.46 eV. Made ten times faster both ways, it raises the growth a few cycles later from 0.057 to 0.33, the most of 56 tried that pile up no residue. Over the last 20 of 200 more cycles the mean growth is 0.33 with that haste, and 0.057 without. It makes a bare adatom, which real growth may not need."}}, "optB88-vdW": {"outcomes": {"50 to 125 °C": "no growth of Mo5Si3", "150 to 275 °C": "no growth of Mo5Si3, with solid C favoured", "300 °C": "self-limited growth, off the film's composition, with solid C favoured", "325 to 650 °C": "self-limited growth, off the film's composition, with solid C favoured; a dose converts or removes nearly all of the main solid within reach, so the amounts may depend on that assumed depth"}, "°C": [100, 150, 200, 250, 300, 350, 400], "Mo in a cycle": [0, 0, 0.026, 0.066, 1.6, 6.6, 7.5], "Si in a cycle": [0, 0.0073, 0.051, 0.13, 3.1, 13, 15], "Mo from the precursor alone": [0, 0, 0, 0, 0, 0, 0], "still_changing_in_the_last_cycle": "200 to 225 °C", "earlier_cycles_that_did_grow_where_the_last_doesn't,_if_ten_or_more": {"225 °C": 12, "250 °C": 10, "275 °C": 10}, "at_275_°C_where_the_cycles_give_no_growth": {"left_on_each_nm2": {"CH2NC*": 8.8, "SiN(CH3)2*": 3.1, "Si*": 2.4, "CN*": 0.052}, "most_limiting_step": "CH2NC* → CN* + CH2*, in the dose and purge of SiH3N(CH3)2. Its barrier on the bare face is 1.15 eV. Made ten times faster both ways, it raises the growth a few cycles later from 0.12 to 0.58, the most of 42 tried that pile up no residue. Over the last 20 of 200 more cycles the mean growth is 0.85 with that haste, and 0.12 without."}}, "RPBE": {"outcomes": {"50 to 100 °C": "no growth of Mo5Si3", "125 to 200 °C": "no growth of Mo5Si3, with solid C favoured", "225 to 250 °C": "no growth of Mo5Si3", "275 to 300 °C": "self-limited growth, off the film's composition", "325 to 500 °C": "self-limited growth, off the film's composition; a dose converts or removes nearly all of the main solid within reach, so the amounts may depend on that assumed depth", "525 °C": "no growth of Mo5Si3; a dose converts or removes nearly all of the main solid within reach, so the amounts may depend on that assumed depth", "550 to 650 °C": "etching; a dose converts or removes nearly all of the main solid within reach, so the amounts may depend on that assumed depth"}, "°C": [100, 150, 200, 250, 300, 350, 400], "Mo in a cycle": [0, 0, 0, 0.05, 1.1, 4.3, 2.7], "Si in a cycle": [0, 0.014, 0, 0.1, 2.2, 8.7, 5.5], "Mo from the precursor alone": [0, 0, 0, 0, 0, 0, 0], "where_the_layer_swings_from_cycle_to_cycle_so_that_the_last_ones'_mean_is_given": "225 °C", "at_250_°C_where_the_cycles_give_no_growth": {"left_on_each_nm2": {"Si*": 11, "MoF*": 5.2, "SiN(CH3)2*": 0.31}, "most_limiting_step": "MoF* → Mo* + F*, in the dose and purge of SiH3N(CH3)2. Its barrier on the bare face is 1.64 eV. Made ten times faster both ways, it raises the growth a few cycles later from 0.05 to 0.48, the most of 27 tried that pile up no residue. Over the last 20 of 200 more cycles the mean growth is 0.48 with that haste, and 0.05 without. It makes a bare adatom, which real growth may not need."}}, "rev-vdW-DF2, if every adsorbate crowds every other": {"50 to 275 °C": "no growth of Mo5Si3", "300 °C": "no growth of Mo5Si3, with solid C favoured", "325 °C": "no growth of Mo5Si3, with solid SiC favoured", "350 to 575 °C": "self-limited growth, off the film's composition; a dose converts or removes nearly all of the main solid within reach, so the amounts may depend on that assumed depth", "600 to 650 °C": "no growth of Mo5Si3"}, "rev-vdW-DF2, if a metal atom can join or leave the film with one halogen, as at a kink": {"50 to 100 °C": "no growth of Mo5Si3", "125 °C": "no growth of Mo5Si3, with solid C favoured", "150 °C": "self-limited growth, off the film's composition, with solid C favoured", "175 to 225 °C": "no growth of Mo5Si3, with solid C favoured", "250 °C": "self-limited growth, off the film's composition, with solid C favoured", "275 to 425 °C": "self-limited growth, off the film's composition, with solid C favoured; a dose converts or removes nearly all of the main solid within reach, so the amounts may depend on that assumed depth", "450 to 650 °C": "etching, with solid C favoured; a dose converts or removes nearly all of the main solid within reach, so the amounts may depend on that assumed depth"}}, "one_simulated_cycle": {"about": "Cycle 100 of rev-vdW-DF2's simulation at 350 °C, on each nm². Only the largest amounts are given.", "doses": [{"dose": "MoF6", "gases_given_off_less_taken_up": {"MoF6(g)": -44, "MoF5(g)": 32, "SiF4(g)": 18, "SiF2(g)": 9.4, "MoF4(g)": 1.1, "HCN(g)": 0.1, "C2H2(g)": 0.067}, "left_after_its_purge": {"F*": 4.1, "C*": 0.89, "CHC*": 0.78, "N*": 0.7, "CN*": 0.63, "C2*": 0.13}, "change_in_solids": {"Mo(s)": 14, "MoSi2(s)": -5.0, "Mo3Si(s)": 0.26}}, {"dose": "SiH3N(CH3)2", "gases_given_off_less_taken_up": {"H2(g)": 120, "SiH3N(CH3)2(g)": -50, "CH3NCH2(g)": 39, "HCN(g)": 11, "C2H2(g)": 5.3, "SiH2F2(g)": 1.1, "SiF2(g)": 0.97}, "left_after_its_purge": {"Si*": 18, "CN*": 1.4, "CHC*": 0.99, "CH*": 0.092, "C*": 0.066}, "change_in_solids": {"MoSi2(s)": 15, "Mo(s)": -14, "Mo3Si(s)": -0.26}}]}, "simulated_window_up_to_400_°C": {"rev-vdW-DF2": "none", "r²SCAN+rVV10": "none", "optB88-vdW": "none", "RPBE": "none", "agreement": "No functional has one.", "rev-vdW-DF2, if every adsorbate crowds every other": "none", "rev-vdW-DF2, if a metal atom can join or leave the film with one halogen, as at a kink": "none", "self-limited growth, without the window's other conditions": {"rev-vdW-DF2": "300 to 400 °C", "r²SCAN+rVV10": "350 to 400 °C", "optB88-vdW": "300 to 400 °C", "RPBE": "275 to 400 °C"}}}